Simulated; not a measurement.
{"formula": "K2VF5·H2O", "space_group": "C2/c", "property": "effective masses", "method": {"name": "r²SCAN+U without spin–orbit coupling or phonons, as the bare bands' conductivity masses, averaged over each edge's carriers at 300 K", "program": "The DFT code and BoltzTraP2 26.3.1"}, "notes": ["A carrier's mass is the harmonic mean over directions.", "The distance to the next band is the least at one k-point, among the states within 0.1 eV of the edge.", "A density-of-states mass is that of one band with both spins which would hold as many carriers.", "The moments are held in their order, which a real crystal may have lost at 300 K. Another order, even of nearly the same energy, can halve or double a heavy mass.", "Values are capped at 50 mₑ. A heavier mass is only rough, and the interpolation's noise can make it far too light.", "These masses can depend strongly on the U, and with the same U two codes differed by a quarter in one of our tests. Real carriers in such a crystal may hop as small polarons, which are left out.", "Coordinates of k are in the reciprocal axes of the conventional cell.", "The remaining notes are on the crystal's structure and ground state.", "In our tests on five chlorides and bromides, the gap in r²SCAN with a U was up to 1.5 eV too narrow. We have tested no fluoride, whose gap may be several eV too narrow.", "r²SCAN+U can choose the wrong magnetic order, or give one to a crystal that really has none."], "caution": "Some of these results are doubtful; see the notes after them.", "structure": {"cell": {"a": 9.617, "b": 7.991, "c": 7.845, "beta": 98.14}, "sites": [["K", "8f", 0.1994, 0.0047, 0.0367], ["V", "4e", 0, 0.2977, 0.25], ["O", "4e", 0, 0.5587, 0.25], ["H", "8f", 0.0297, 0.3729, 0.6574], ["F", "4e", 0, 0.0501, 0.25], ["F", "8f", 0.0807, 0.2958, 0.4893], ["F", "8f", 0.1846, 0.3036, 0.1865]], "relaxed_in": "r²SCAN+U (U = 1 eV on V)", "starting_structure": "a measured one from the Crystallography Open Database"}, "values": {"electron_mass_mₑ": "over 50", "electron_masses_by_direction_mₑ": {"at 14° from [101]": "over 50", "at 2° from [10−1]": "over 50", "along b": "over 50"}, "electron_density_of_states_mass_mₑ": 19, "effective_density_of_conduction_states_at_300_K_per_cm3": 2.1e+21, "conduction_bottom_at": "zone-boundary point k = (1, 0, 0)", "distance_to_the_next_conduction_band_of_its_spin_eV": 0.0, "distance_to_the_conduction_bottom_of_the_other_spin_eV": 1.25, "hole_mass_mₑ": "over 50", "hole_masses_by_direction_mₑ": {"along a": 39, "along b": 46, "normal to the ab plane": "over 50"}, "hole_density_of_states_mass_mₑ": 17, "effective_density_of_valence_states_at_300_K_per_cm3": 1.7e+21, "valence_top_at": "zone-boundary point k = (1, 0, 0)", "distance_to_the_next_valence_band_of_its_spin_eV": 0.0, "distance_to_the_valence_top_of_the_other_spin_eV": "over 3"}, "ground_state": {"method": "r²SCAN+U", "program": "dft", "energy_above_hull_meV_per_atom": 0, "magnetic_order": "ferromagnetic", "kind_of_order_is_decided_in_this_method": false}, "notes_on_the_results": {"notes": ["Electrons, whose edge lies at the zone-boundary point k = (1, 0, 0): 74 mₑ at 14° from [101], 160 at 2° from [10−1] and 660 along b, with a harmonic mean of 140. Their density-of-states mass, that of one band with both spins which would hold as many carriers as all their valleys do, is 19.1 mₑ. At the edge's own wavevector, the next band of its spin lies 0.05 eV higher. Among the states within 0.1 eV of the edge, that vertical distance falls to zero. The other spin's edge lies about 1.25 eV higher.", "Holes, whose edge lies at the zone-boundary point k = (1, 0, 0): 38.8 mₑ along a, 46.4 along b and 270 normal to the ab plane, with a harmonic mean of 59. Their density-of-states mass, that of one band with both spins which would hold as many carriers as all their valleys do, is 16.8 mₑ. At the edge's own wavevector, the next band of its spin lies 0.01 eV lower. Among the states within 0.1 eV of the edge, that vertical distance falls to zero. The other spin's edge lies about 3.24 eV lower.", "The gap of these bands, 1.83 eV, is well under HSE06's, 3.58, but HSE06 can overstate the gaps of such compounds, so either may be the nearer.", "A check of the slopes at some points suggests that the interpolation makes the electrons about 8% too heavy.", "The remaining notes are on the crystal's structure and ground state.", "The magnetic order is undecided, since the lowest states are too close to rank with confidence."], "on_the_method": {"known_error": "We have no test on magnets or on bands as narrow as its electrons' and holes', whose masses depend strongly on the functional and the U, and whose real carriers often hop as small polarons."}}, "run_times": {"this_property": ["r²SCAN+U single point with band energies, 4 runs (22 atoms, 144 k-points, spin-polarised): from 19 s (bands at 56 k-points) to 55 s (bands at 320 k-points) on 16 vCPUs (AMD EPYC), summing to 2.4 min.", "BoltzTraP2, band interpolation and Boltzmann transport (22 atoms, 6 bands, 56 irreducible k-points): 4 s on 4 vCPUs (AMD EPYC).", "Together these used 38 vCPU-minutes."]}}